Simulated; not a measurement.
{"formula": "Ca3NiGa3Si2", "space_group": "P-62m", "property": "relaxed structure and formation energy", "method": {"name": "r²SCAN", "program": "dft", "known_error": "On alloys and other crystals with few anions or none in our tests, it missed measured formation enthalpies by 0.05 eV per atom and volumes by 1.5% on average. Its competing phases and elements may have used any of our builds. Put on one zero, their energies agreed within 0.13 meV per atom in nine of ten, but about one magnetic run in fifty ended in another state."}, "notes": ["A learned potential took the relaxation's first steps, and DFT finished it. No distortion of lower symmetry was looked for, except any that an order of spins or orbitals brings, so the crystal may be unstable against one.", "The hull is built from a list of measured and predicted phases of these elements, in the same method. Most of those were relaxed by a learned potential and then loosely by DFT, which in a few left the potential's cell as it was.", "In our tests the cohesive energies of 22 transition metals missed by 0.4 eV per atom on average, and a compound carries its elements' errors in proportion.", "The states at the Fermi level are averaged over about 0.1 eV.", "Our list of phases has no other structure of this formula, so none was compared."], "values": {"formation_energy_eV_per_atom": -0.48, "energy_above_hull_meV_per_atom": 138, "cohesive_energy_eV_per_atom": 3.68, "band_gap_eV": 0.0, "states_at_fermi_level_per_eV_per_atom": 0.29, "unenhanced_sommerfeld_coefficient_mJ_per_K2_per_mol_of_atoms": 0.67, "density_g_per_cm3": 4.26, "volume_Å3_per_atom": 19.22, "magnetic_order": "none", "dimensions_of_bonding": 3, "is_polar": false, "nearest_neighbours_Å": {"Ni–Ga": 2.67, "Ga–Si": 2.68, "Ca–Ni": 2.83}, "neighbours": {"Ca": "1 Ni at 2.83 Å, 4 Si at 2.97 Å, 6 Ga (2 at 3.22 and 4 at 3.26 Å) and 4 Ca at 3.56 Å", "Ni": "6 Ga at 2.67 Å and 3 Ca at 2.83 Å", "Ga": "2 Ni at 2.67 Å, 2 Si at 2.68 Å, 2 Ga at 2.77 Å and 6 Ca (2 at 3.22 and 4 at 3.26 Å)", "Si": "3 Ga at 2.68 Å and 6 Ca at 2.97 Å"}, "shortest_distances_of_other_pairs_Å": {"Si–Si": 3.94}, "lowest_mixture_of_other_formulas": [{"formula": "Ca3Ga2Si2", "space_group": "Immm", "share_of_atoms": 0.389, "formation_energy_eV_per_atom": -0.607, "structure_is_by_analogy": true}, {"formula": "CaGa2", "space_group": "P6_3/mmc", "share_of_atoms": 0.333, "formation_energy_eV_per_atom": -0.601, "structure_is_from": "the Materials Project"}, {"formula": "CaNi2Si2", "space_group": "I4/mmm", "share_of_atoms": 0.278, "formation_energy_eV_per_atom": -0.653, "structure_is_from": "the Materials Project"}], "energy_above_that_mixture_meV_per_atom": 138}, "structure": {"cell": {"a": 6.829, "c": 4.283}, "sites": [["Ca", "3f", 0.414, 0, 0], ["Ni", "1a", 0, 0, 0], ["Ga", "3g", 0.7661, 0, 0.5], ["Si", "2d", "1/3", "2/3", 0.5]], "relaxed_in": "r²SCAN", "before_relaxation": {"source": "a guess, made by putting other elements into a known structure and scaling its cell", "space_group": "P-62m", "cell": {"a": 7.06, "c": 4.149}, "sites": [["Ca", "3f", 0.4052, 0, 0], ["Ni", "1a", 0, 0, 0], ["Ga", "3g", 0.7489, 0, 0.5], ["Si", "2d", "1/3", "2/3", 0.5]]}}, "notes_on_the_results": {"notes": ["The formation energy is relative to fcc Ca, ferromagnetic fcc Ni, α-Ga and diamond Si.", "No moments survive from a start with parallel spins."]}, "run_times": {"relaxation_and_ground_state": ["The learned potential PET-OMat, first guess at the structure, which DFT may not use (9 atoms): 13 s on 4 vCPUs (AMD EPYC).", "r²SCAN single point, 4 runs (9 atoms): from 8 s (200 k-points, light settings) to 21 s (768 k-points) on 4 vCPUs (AMD EPYC), summing to 57 s.", "r²SCAN relaxation (9 atoms, 324 k-points, 4 steps): 18 s on 4 vCPUs (AMD EPYC).", "r²SCAN relaxation (9 atoms, 768 k-points, 4 steps): 13 s on 16 vCPUs (AMD EPYC).", "r²SCAN single point with band energies (9 atoms, 324 k-points, bands at 130 k-points): 12 s on 16 vCPUs (AMD EPYC).", "Together these used 13 vCPU-minutes."]}}